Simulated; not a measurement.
{"formula": "HfRu4Zn2Ge", "space_group": "P4/mmm", "property": "magnetic ground state among collinear orders", "method": {"name": "r²SCAN", "program": "dft", "known_error": "On metals with no moment on V to Ni or in an f shell in our tests, it told rightly whether a magnet has a net moment or is an antiferromagnet in 4 of 7, gave moments to 7 of 18 that have no magnetic order, and made weak magnets' moments several times too large. Its competing phases and elements may have used any of our builds. Put on one zero, their energies agreed within 0.13 meV per atom in nine of ten, but about one magnetic run in fifty ended in another state."}, "notes": ["The moments are spins alone, and a site's is that within a sphere whose radius is about 0.4 of its atom's shortest bond.", "The values with spin–orbit coupling rest on a further run, with no atom moved and the spins started along c. All the others leave it out."], "caution": "Some of these results are doubtful; see the notes after them.", "structure": {"cell": {"a": 4.309, "c": 6.139}, "sites": [["Hf", "1a", 0, 0, 0], ["Ru", "4i", 0, 0.5, 0.2689], ["Zn", "1b", 0, 0, 0.5], ["Zn", "1c", 0.5, 0.5, 0], ["Ge", "1d", 0.5, 0.5, 0.5]], "relaxed_in": "r²SCAN", "starting_structure": "a calculated one from the Open Quantum Materials Database"}, "values": {"magnetic_order": "ferromagnetic", "kind_of_order_is_decided_in_this_method": false, "net_moment_μB_per_formula_unit": 1.09, "magnetisation_T": 0.11, "site_moments_μB": {"Hf": -0.04, "Ru": 0.28}, "spin_polarisation_at_fermi_level_percent": -29, "with_spin_orbit": {"sizes_of_spin_moments_μB": {"Ru": 0.27}, "net_spin_moment_μB_per_formula_unit": 1.07}, "without_it_on_the_same_k_points": {"sizes_of_spin_moments_μB": {"Ru": 0.27}, "net_spin_moment_μB_per_formula_unit": 1.08}, "list_of_orders": [{"order": "parallel spins", "energy_meV_per_magnetic_atom": 0}, {"order": "spins opposed in all of the Ru–Ru pairs at 3.30 Å", "energy_meV_per_magnetic_atom": 1.7}, {"order": "no moments", "energy_meV_per_magnetic_atom": 3.9}]}, "ground_state": {"method": "r²SCAN", "program": "dft", "energy_above_hull_meV_per_atom": 89}, "notes_on_the_results": {"notes": ["By their coarse meshes of k-points, the list's energies can be several meV off.", "The polarisation is averaged over about 0.1 eV, and is negative since it favours the minority spin.", "The magnetic order is undecided, since the lowest states are too close to rank with confidence. One of them has opposed spins and no net moment, and the values are for another. DFT often gives a metal weak moments that the real one lacks, so this one's may not be real.", "This is the lowest state found from 14 collinear starts. The list's distances and energies, per Ru, are from rougher runs with fewer k-points, on the structure relaxed from parallel spins. With the two compared states relaxed and with the full k-points, the best other state, which has no moments, lies 4.4 meV per Ru higher. An order that turns over less often, as with two layers up and two down, or unevenly, as with one spin in four, lies closer to parallel spins, at +2.8 meV per Ru with the full k-points, but isn't counted as the best other state."]}}